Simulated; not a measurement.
{"formula": "FeCoSn4", "space_group": "I422", "property": "surface energy and work function", "of": {"face": "(1 0 1)", "terminations": ["Sn, with Co at 0.36 Å beneath it as cut", "Sn, with Fe at 0.36 Å beneath it as cut"]}, "method": {"name": "r²SCAN on a slab", "program": "dft", "known_error": "In our r²SCAN tests on four faces of Fe and Ni, work functions were 0.25 to 1.0 eV too low, and Fe's mean surface energy matched measurement; other magnets' are untested."}, "notes": ["The slab was started in the crystal's magnetic order, and no other was tried at the face.", "The surface stress is rough: in our test on one face of a metal, it went from 0.8 to 1.9 N/m with the mesh and the thickness.", "The moments are sizes, for each element's outermost atoms, however deep those lie. Each is within a sphere whose radius is about 0.4 of its atom's shortest bond, so a change in that bond at the face changes the value by that alone.", "The cut breaks 32.5 Sn–Sn (3.00 to 3.47 Å), 7.2 Co–Sn (2.77 to 2.81 Å), 7.2 Fe–Sn (2.77 to 2.81 Å) and 3.6 Fe–Co (2.66 Å) bonds per nm², for the two new faces together.", "The slab's two sides differ, so its energy and stress are their means, and any pair of numbers is in the order of the terminations.", "The slab is bare and stoichiometric. A learned potential (PET-OMat) chose its cut and starting positions, from which r²SCAN relaxed it, with its middle held. A reconstruction may have been missed, and no other thickness was tried.", "The values leave out spin–orbit coupling.", "The remaining notes are on the crystal's structure and ground state.", "r²SCAN puts the magnetic metals Cr, Fe and Co too low in energy beside many of their compounds, so one that has been made can seem unstable, most of all where that element is among its competing phases. r²SCAN puts grey tin, the reference for Sn, about 0.1 eV per atom too far below white tin, the metal (against the real difference in Mehl et al., arXiv:2010.07168). So a metal's formation energy can be about 0.1 eV too high for each Sn atom, as our fit to measured intermetallics also finds, with a wide scatter. That changes its energy above the hull only where elemental Sn is a competing phase.", "r²SCAN can give a metal moments that are too large, or that the real one lacks, and can choose the wrong order."], "caution": "The crystal's structure or ground state is in some doubt; see the notes after the results.", "structure": {"cell": {"a": 6.556, "c": 5.312}, "sites": [["Fe", "2a", 0, 0, 0], ["Co", "2b", 0, 0, 0.5], ["Sn", "8j", 0.3375, 0.8375, 0.25]], "relaxed_in": "r²SCAN", "starting_structure": "a calculated one from the Materials Project", "slab": {"atoms": 72, "thickness_A": 12.4, "surface_cell": {"a": 5.35, "b": 20.69, "gamma": 90.2}}}, "values": {"mean_surface_energy_J_per_m2": 0.64, "work_function_eV": [4.2, 4.18], "mean_tensile_surface_stress_averaged_over_directions_N_per_m": 1.4, "outer_atoms_move_out_from_slab_middle_A": [{"Sn": -0.03}, {"Sn": -0.03}], "moment_within_spheres_of_topmost_atoms_μB": [{"Co": 1.54, "Fe": 2.52}, {"Co": 1.42, "Fe": 2.71}], "their_moment_within_spheres_in_the_crystal_μB": [{"Co": 1.33, "Fe": 2.53}, {"Co": 1.33, "Fe": 2.53}]}, "ground_state": {"method": "r²SCAN", "program": "dft", "energy_above_hull_meV_per_atom": 213, "magnetic_order": "antiferromagnetic"}, "notes_on_the_results": {"notes": ["Another cut of this face gives 0.7 J/m², as the mean of its two sides.", "The remaining notes are on the crystal's structure and ground state.", "In its magnetic order, a distortion shifts atoms by up to 0.02 Å, which is averaged out in the structure that is given."]}, "run_times": {"this_property": ["The learned potential PET-OMat, first guess at the structure, which DFT may not use (24 atoms): 8 s on 4 vCPUs (AMD EPYC).", "The learned potential PET-OMat, screening and relaxations of candidate slabs, 3 runs (at most 96 atoms): from 59 s (1 face) to 2.8 min (8 faces) on 16 vCPUs (AMD EPYC), summing to 4.9 min.", "r²SCAN relaxation in a fixed cell, 6 runs (spin-polarised, cell with vacuum): from 2.7 min (24 atoms, 49 k-points, 5 steps) to 15 min (48 atoms, 28 k-points, 15 steps) on 16 vCPUs (AMD EPYC), summing to 58 min.", "r²SCAN single point, 8 runs (spin-polarised): from 3.1 min (24 atoms, 121 k-points, cell with vacuum) to 13 min (72 atoms, 33 k-points, cell with vacuum) on 16 vCPUs, summing to 57 min.", "r²SCAN single point (24 atoms, 484 k-points, spin-polarised): 10 min on 4 vCPUs (Intel Xeon Platinum 8259CL).", "r²SCAN single point, 2 runs (spin-polarised): 16 s (48 atoms, 264 k-points) and 27 s (24 atoms, 660 k-points) on one H100 GPU.", "Together these used 33 vCPU-hours and 43 s of an H100.", "These runs were for 6 cuts of its faces together."]}}